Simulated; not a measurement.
{"formula": "SrSc2S4", "space_group": "Pnma", "property": "Seebeck coefficient against doping and temperature", "of": {"carriers": "electrons"}, "method": {"name": "Boltzmann equation at a constant relaxation time, on HSE06's bands with spin–orbit coupling, as our own script fitted them to its levels and r²SCAN's", "program": "The DFT code and BoltzTraP2 26.3.1", "known_error": "In our only tests with gaps over 1 eV in r²SCAN, on three oxides and TiCoSb, whose gaps reach 2.2 eV, it fell short of all 14 measured coefficients, typically by a third. Our checks add no k-points between the lines that a note describes, so a value can occasionally be off by several times what they show, above all where many bands cross near an edge, as in a supercell."}, "notes": ["Each mass is that of one parabolic band with as many electrons and the same conductivity or Seebeck coefficient.", "The values without an axis are for grains of all orientations side by side.", "While one sign of carrier conducts, the coefficient depends on how the relaxation time changes with energy, and not on its length. The second set of values has scattering in proportion to the density of states, which in doped crystals missed measurements by more, nearly always falling short, and sometimes had the wrong sign.", "Doping only moves the Fermi level in the static crystal's bands, which is crude at 10²¹ per cm³. Phonon drag and polarons are left out, and whether the crystal can be so doped or so heated isn't calculated.", "The remaining notes are on the crystal's structure and ground state.", "The gap in r²SCAN is typically 20 to 30% too narrow, by our tests."], "caution": "Some of these results are doubtful; see the notes after them.", "structure": {"cell": {"a": 11.692, "b": 3.793, "c": 13.707}, "sites": [["Sr", "4c", 0.2392, 0.25, 0.1661], ["Sc", "4c", 0.0598, 0.25, 0.3903], ["Sc", "4c", 0.0811, 0.25, 0.9014], ["S", "4c", 0.0863, 0.25, 0.5747], ["S", "4c", 0.2964, 0.25, 0.8398], ["S", "4c", 0.3777, 0.25, 0.5269], ["S", "4c", 0.4721, 0.25, 0.2844]], "relaxed_in": "r²SCAN", "starting_structure": "a measured one from the Crystallography Open Database"}, "values": {"net_doping_per_cm3": [1e+18, 1e+19, 1e+20, 1e+21], "seebeck_coefficient_microvolt_per_K": {"300 K": [-444, -251, -92, -25], "600 K": [-536, -340, -158, -55], "900 K": [-593, -395, -207, -83]}, "seebeck_coefficient_with_scattering_by_density_of_states_microvolt_per_K": {"300 K": [-397, -206, -60, 16], "600 K": [-485, -289, -112, 11], "900 K": [-534, -337, -149, -1]}, "seebeck_coefficient_by_axis_microvolt_per_K": {"a": {"300 K": [-443, -250, -92, -34], "600 K": [-535, -338, -156, -73], "900 K": [-591, -394, -206, -93]}, "b": {"300 K": [-444, -251, -91, -27], "600 K": [-537, -340, -159, -59], "900 K": [-596, -399, -211, -89]}, "c": {"300 K": [-445, -252, -93, -11], "600 K": [-536, -340, -156, -30], "900 K": [-586, -388, -197, -51]}}, "conductivity_over_relaxation_time_1e18_per_ohm_m_s": {"300 K": [0.047, 0.47, 4.5, 31], "600 K": [0.045, 0.45, 4.3, 31], "900 K": [0.042, 0.42, 4.1, 29]}, "conductivity_over_relaxation_time_by_axis_1e18_per_ohm_m_s": {"a": {"300 K": [0.022, 0.22, 2.1, 12], "600 K": [0.021, 0.21, 2.0, 13], "900 K": [0.019, 0.19, 1.8, 13]}, "b": {"300 K": [0.086, 0.86, 8.2, 64], "600 K": [0.082, 0.82, 7.9, 62], "900 K": [0.077, 0.77, 7.5, 58]}, "c": {"300 K": [0.034, 0.34, 3.3, 17], "600 K": [0.032, 0.32, 3.1, 17], "900 K": [0.03, 0.3, 2.8, 16]}}, "fermi_level_above_the_conduction_band_bottom_eV": {"300 K": [-0.07, 0.0, 0.11, 0.44], "600 K": [-0.19, -0.07, 0.08, 0.42], "900 K": [-0.34, -0.16, 0.04, 0.39]}, "conductivity_mass_in_electron_masses": {"300 K": [0.59, 0.6, 0.62, 0.91], "600 K": [0.62, 0.63, 0.65, 0.92], "900 K": [0.67, 0.67, 0.69, 0.96]}, "seebeck_mass_in_electron_masses": {"300 K": [0.68, 0.68, 0.7, 0.84], "600 K": [0.7, 0.7, 0.71, 0.94], "900 K": [0.72, 0.72, 0.73, 0.96]}, "highest_power_factor_over_relaxation_time_1e10_W_per_m_K2_s": {"300 K": 4.0, "600 K": 11, "900 K": 20}, "doping_at_that_power_factor_per_cm3": {"300 K": 5e+19, "600 K": 1e+20, "900 K": 1e+21}, "seebeck_coefficient_at_that_power_factor_microvolt_per_K": {"300 K": -129, "600 K": -137, "900 K": -83}, "with_a_coefficient_of_at_least_100_microvolt_per_K": {"highest_power_factor_over_relaxation_time_1e10_W_per_m_K2_s": {"900 K": 20}, "doping_at_that_power_factor_per_cm3": {"900 K": 3e+20}, "seebeck_coefficient_at_that_power_factor_microvolt_per_K": {"900 K": -134}}, "gap_of_these_bands_eV": 2.32}, "ground_state": {"method": "r²SCAN", "program": "dft", "energy_above_hull_meV_per_atom": 0, "magnetic_order": "none"}, "notes_on_the_results": {"notes": ["The bands are r²SCAN's, corrected by a fit to HSE06's own levels at 34 k-points. Near the edges the fit misses a point that is left out of it by about 2 meV, on average.", "The bands have a gap of 2.32 eV, against a gap of 1.71 eV in r²SCAN with spin–orbit coupling.", "The sums count the calculated bands' states within 1.2 eV of the band edges, with BoltzTraP2's limit on the Fermi function's argument (fd._FD_XMAX) set to 60. For the second set, our script finds the mean squared velocity at each energy in bins of 0.005 meV, on up to eight randomly shifted k-meshes.", "BoltzTraP2 interpolated the bands from 405 k-points that symmetry leaves distinct, and misses further points near the edges by about 2 meV. The crystal's lattice planes lie up to 13.7 Å apart, so each k-point near a band edge was put on a line of 16 across the zone, at right angles to those planes. As a check, the sums were repeated with lines of half as many, and with a Fourier series that is smoother from one line to the next, each time with other random shifts. That changes the given tables of Seebeck coefficients and conductivities by 4% or less, with a coefficient's size taken as at least 86 μV/K and at most 500.", "The highest power factor is sought among the dopings of 10¹⁷ to 10²¹ per cm³ that give the coefficient the carriers' own sign, and leave the Fermi level within 0.5 eV of the gap. At 900 K it is still rising at one of those limits. At 900 K its coefficient is under 100 μV/K in size, so the carriers' own conduction of heat would leave a poor thermoelectric."]}, "run_times": {"this_property": ["r²SCAN+SOC single point with band energies, 5 runs (28 atoms, 20 k-points): from 21 s (bands at 4 k-points) to 86 s (bands at 61 k-points) on 16 vCPUs (AMD EPYC), summing to 4.8 min.", "Gaussian-process model of a hybrid's correction to the bands, 3 runs: 2 s each on 4 vCPUs (AMD EPYC), summing to 6 s.", "HSE06+SOC single point with band energies, 4 runs (28 atoms, 6 k-points, light settings): from 91 s (bands at 6 k-points) to 2.5 min (bands at 9 k-points) on 32 vCPUs (AMD EPYC), summing to 8.5 min.", "r²SCAN+SOC single point with band energies, 5 runs (28 atoms, 20 k-points): from 68 s (bands at 55 k-points) to 4.7 min (bands at 56 k-points) on 16 vCPUs (Intel Xeon), summing to 15 min.", "BoltzTraP2, band interpolation and Boltzmann transport, 3 runs (28 atoms, 20 bands): from 15 s (214 irreducible k-points) to 16 s (405 irreducible k-points) on 4 vCPUs (AMD EPYC), summing to 47 s.", "Together these used 9.8 vCPU-hours."]}}